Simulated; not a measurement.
{"formula": "SiSe2", "space_group": "I4/mcm", "property": "lattice thermal conductivity", "of": {"temperature_K": 300}, "method": {"name": "harmonic phonons by finite displacements in r²SCAN+rVV10", "program": "Our DFT code for the forces and phonopy 4.13 for the interpolation, with our own scripts for the force constants and sums", "known_error": "In our tests of r²SCAN, 11 of 136 crystals with a measured structure had an imaginary mode, and in 7 crystals whose lowest mode was at 20i to 73i cm⁻¹, VASP's lay within 9 cm⁻¹ of it."}, "notes": ["Wavevectors q are in the reciprocal axes of the conventional cell.", "The remaining notes are on the crystal's structure and ground state.", "The gap in r²SCAN+rVV10 is typically 20 to 30% too narrow, by our tests."], "caution": "The crystal's structure or ground state is in some doubt; see the notes after the results.", "structure": {"cell": {"a": 7.822, "c": 5.91}, "sites": [["Si", "4b", 0, 0.5, 0.25], ["Se", "8h", 0.1573, 0.6573, 0]], "relaxed_in": "r²SCAN+rVV10", "starting_structure": "a calculated one from the Materials Project"}, "values": {"conductivity_W_per_m_K": null}, "ground_state": {"method": "r²SCAN+rVV10", "program": "our DFT code", "energy_above_hull_meV_per_atom": 30, "magnetic_order": "none"}, "notes_on_the_results": {"notes": ["No conductivity was calculated, since the Boltzmann equation needs every phonon to be real.", "There are imaginary modes at 1 of the 4 wavevectors that were calculated. The lowest calculated mode is 10i cm⁻¹ at q = (1/2, 1/2, 0). It has 86% of its kinetic energy on Se and 14% on Si, and moves the atoms mostly perpendicular to c. Se moves furthest. So the crystal would probably distort at 0 K, unless zero-point motion prevents it. Heat can make such a structure stable, which harmonic phonons can't show.", "The remaining notes are on the crystal's structure and ground state.", "The crystal lies 30 meV per atom above another structure of this formula, one built by analogy with a form of SiS₂, in space group P2_1/c, whose strongest bonds, judged by their lengths, form layers."]}, "run_times": {"this_property": ["Our DFT code, r²SCAN+rVV10 single point, 5 runs (6 atoms, 128 k-points): 24 to 30 s each on 4 vCPUs (AMD EPYC), summing to 2.2 min.", "Our DFT code, r²SCAN+rVV10 single point, 10 runs (12 atoms, 64 k-points): 13 to 21 s each on 16 vCPUs (AMD EPYC), summing to 2.6 min.", "Our DFT code, r²SCAN DFPT permittivity and Born charges with their ground state (6 atoms, 96 k-points, further k-points of its own for the field's response): 28 s on 4 vCPUs (AMD EPYC).", "phonopy, phonon spectrum and thermal properties from given force constants (6 atoms): 2 s on 4 vCPUs (AMD EPYC).", "phonopy, phonon density of states from given force constants (6 atoms): 2 s on 4 vCPUs (AMD EPYC).", "Together these used 52 vCPU-minutes."]}}